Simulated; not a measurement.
{"property": "core-level binding energies and their shifts (XPS)", "surface": "bare W(110)", "species": "InMe3 (trimethylindium), after a reaction on the surface. It is split into CH3In (bonded to the surface's W) and 2 × CH3 (bonded to the surface's W). Within the adsorbate 2 In–C bonds opened.", "structure_from": "r²SCAN+rVV10 in our DFT code relaxed it, after a search with a learned potential. That search was for the whole adsorbate and met this product on the way, so other products may lie lower, and the barrier to it wasn't calculated. In that functional it lies at -4.67 eV from the clean slab and the free adsorbate.", "series": ["Core levels of the products of the adsorption of the compounds MMe3 on bare W(110), changing the central atom M", "Core levels of the products of the adsorption of InMe3 on the close-packed faces of bare metals, changing the metal", "Core levels of the products of the adsorption of InMe3 on the metals, nitrides and oxides that meet in selective deposition, changing the surface"], "slab": "The slab was cut from the bulk crystal, with 4 atomic layers. The lowest 2 are held at the bulk's places. Here its cell has 64 W, In, 3 C and 9 H in all, on 1.13 nm², which makes 0.88 of the added species per nm².", "definition": "A binding energy is the energy that takes one electron out of that atom's core shell, with the other electrons relaxed and the nuclei held, as in the main line of an X-ray photoelectron spectrum (XPS). It counts from the Fermi level. For a shift from a gas, the clean face's work function is added. A shift is this line less the other, so that a positive one is a higher binding energy. Its initial-state part is the change in the depth of the shell's Kohn–Sham level without a hole, and its final-state part is the rest, which is negative where the hole is better screened. Satellites, multiplets and vibrations are left out.", "method": "Plane-wave PAW DFT in VASP 6.6.1, in r²SCAN, RPBE and PBEsol, all on that one structure, with a cutoff of 450 eV, real-space projectors, Gaussian smearing of 0.15 eV, a Γ-centred 3×3 mesh, and the Coulomb kernel cut off across the vacuum. The PAW files are W_sv_GW, In_d, C and H. Each energy is the difference of two self-consistent total energies, with and without the hole (ΔSCF). The hole is spherical and has no spin, and the rest of the core is frozen. The runs have no spin. The electron goes to the Fermi level. Our own classical correction, for a charge and its mirror image with the calculated dipole, takes out the repulsion of the hole's periodic images. Charges are Bader's, from critic2, and count the hole's own. They're only a rough guide to a shift, since a hole makes its atom's basin swell, and the border between two atoms of one element moves easily. So a species' gain of Bader electrons overstates what the hole draws from the slab, most of all where its atom is bonded to the surface. A bond here is a distance within about 0.4 Å of the sum of two covalent radii.", "scale": "The calculation gives only differences, so each functional is made to match one measured line of each element, which no shift depends on: In 3d5/2 at 443.9 eV from the Fermi level in indium (as given by the X-Ray Data Booklet); C 1s at 290.84 eV in CH4 gas (as given by Wang and Chong, 2025); W 4f7/2 at 31.4 eV from the Fermi level in tungsten (as given by the X-Ray Data Booklet).", "known_errors": "Our lab check was on faces of metals, clean and with atoms or small molecules. r²SCAN missed 19 measured shifts of the substrate's own top atoms by 0.07 eV on average, or 20% of their mean size (RPBE by 0.06 eV and PBEsol by 0.06 eV), and by 0.1 at most, and had the right sign in 15 of the 15 of 0.2 eV or more. It missed 34 binding energies by 0.20 eV on average, or 0.05% (RPBE by 0.26 eV and PBEsol by 0.27 eV), and by 0.7 at most. In a change of those from one species or surface to another it missed by 0.29 eV, or 23% of the changes' mean size. That met our own marks. It had no case like this one, with such a species on this sort of substrate, so these values' errors may be larger. The scale of In is set in a metallic crystal, and carries over to other materials less well. On such scales r²SCAN's binding energies of gases were off from measurements by -0.1 to +0.1 eV for Sn, -1.2 to -0.3 eV for Ti, -1.1 to -0.3 eV for Cr, +0.3 to +0.4 eV for Fe and +0.2 to +0.9 eV for Co (at most 0.3%), and no other element was tested. A distance between such a line and another element's has that error too, and shifts between like compounds should be surer. On the molecules by which we chose the PAW files, r²SCAN's shifts differed on average from those of all-electron PySCF, whose whole core relaxes, by 0.04 eV for In (2%; 3 molecules; 0.08 eV in the final-state part alone), 0.05 eV for C (1%; 10 molecules; 0.03 eV in the final-state part alone) and 0.07 eV for W (1%; 4 molecules; 0.03 eV in the final-state part alone). In tests on Al, Cu or Ru, a line moved by 0.02 eV on average and 0.07 at most with the holes twice as far apart, at the same coverage (6 holes, in PBEsol); by 0.01 eV on average and 0.02 at most with a finer k-mesh (6 holes, in PBEsol); by 0.04 eV on average and 0.14 at most with a cutoff of 600 eV and exact projectors (6 holes, in r²SCAN). At the top of a tall species the holes' distance moved one by 0.11 eV. No thicker slab of a metal was tested. No shift of a surface species from a free molecule was checked against measurements, and such a one also has the error of the face's vacuum level. The lines are for this coverage, and include the field of the species in the other cells. In three PBEsol tests outside metals, a quarter of the coverage moved a line by 0.14 to 0.37 eV, or 14 to 27% of the species' change to the vacuum level. A line also depends on its structure: bonds 0.02 Å shorter moved one molecule's Hf 4f by 0.22 eV.", "substrate": {"about": "Its own lines are of a hole in a supercell of 64 atoms of the bulk crystal, at the slab's calculated lattice. The scales' crystals have lattices of their own, so even a pure metal's line can differ a little from the one that sets its scale.", "binding_energy_eV": {"W 4f7/2": {"r²SCAN": 31.39, "RPBE": 31.39, "PBEsol": 31.39}}, "clean_face's_work_function_eV": {"r²SCAN": 4.92, "RPBE": 4.68, "PBEsol": 4.92}, "work_function_with_the_species_in_r²SCAN_eV": 4.32}, "lines": [{"line": "In 3d5/2", "atom": "In1", "which_is": "In in CH3In, bonded to C, and to 4 W of the surface", "atoms_like_it_with_itself": 1, "bond_lengths_ang": {"C": [2.15], "surface W": [2.79, 2.82, 3.13, 3.18]}, "height_over_the_clean_face's_outermost_heavy_atom_ang": 2.3, "binding_energy_eV": {"r²SCAN": 443.42, "RPBE": 443.51, "PBEsol": 443.54}, "shifts": [{"from": "free InMe3's In bonded to 3 C", "eV": {"r²SCAN": -2.15, "RPBE": -2.2, "PBEsol": -2.05}, "initial-state_part_in_r²SCAN_eV": 1.17, "final-state_part_in_r²SCAN_eV": -3.32}], "in_r²SCAN": {"bader_charge_without_and_with_the_hole_e": [0.41, 0.23], "species'_gain_of_bader_electrons_with_the_hole": 1.14, "correction_for_the_hole's_images_already_included_eV": -0.01}}, {"line": "C 1s", "atom": "C2", "which_is": "C in CH3, bonded to 3 H, and to 3 W of the surface", "atoms_like_it_with_itself": 2, "bond_lengths_ang": {"H": [1.11, 1.12, 1.12], "surface W": [2.28, 2.42, 2.43]}, "height_over_the_clean_face's_outermost_heavy_atom_ang": 1.7, "binding_energy_eV": {"r²SCAN": 284.45, "RPBE": 284.5, "PBEsol": 284.55}, "shifts": [{"from": "free InMe3's C bonded to 3 H and In", "eV": {"r²SCAN": 0.01, "RPBE": -0.15, "PBEsol": -0.01}, "initial-state_part_in_r²SCAN_eV": 2.78, "final-state_part_in_r²SCAN_eV": -2.77}], "in_r²SCAN": {"bader_charge_without_and_with_the_hole_e": [-0.68, -1.31], "species'_gain_of_bader_electrons_with_the_hole": 0.62, "correction_for_the_hole's_images_already_included_eV": -0.01}}, {"line": "C 1s", "atom": "C3", "which_is": "C in CH3In, bonded to 3 H and In", "atoms_like_it_with_itself": 1, "bond_lengths_ang": {"H": [1.09, 1.09, 1.09], "In": [2.15]}, "height_over_the_clean_face's_outermost_heavy_atom_ang": 4.4, "doubt": "The hole draws much of an electron from the slab, although it lies over 4 Å above the surface. That state may be weak in a spectrum, whose main line would then lie higher.", "binding_energy_eV": {"r²SCAN": 283.54, "RPBE": 283.69, "PBEsol": 283.72}, "shifts": [{"from": "free InMe3's C bonded to 3 H and In", "eV": {"r²SCAN": -0.89, "RPBE": -0.96, "PBEsol": -0.84}, "initial-state_part_in_r²SCAN_eV": 1.16, "final-state_part_in_r²SCAN_eV": -2.05}], "in_r²SCAN": {"bader_charge_without_and_with_the_hole_e": [-0.35, -1.19], "species'_gain_of_bader_electrons_with_the_hole": 0.87, "correction_for_the_hole's_images_already_included_eV": -0.18}}, {"line": "W 4f7/2", "atom": "W4", "which_is": "surface W bonded to H and 10 W, and to C of the species", "atoms_like_it_with_itself": 4, "bond_lengths_ang": {"H": [2.21], "W": "2.70 to 3.15", "species C": [2.42]}, "height_over_the_clean_face's_outermost_heavy_atom_ang": 0.0, "binding_energy_eV": {"r²SCAN": 31.25, "RPBE": 31.24, "PBEsol": 31.25}, "shifts": [{"from": "the substrate's own line", "eV": {"r²SCAN": -0.14, "RPBE": -0.15, "PBEsol": -0.14}, "initial-state_part_in_r²SCAN_eV": 0.06, "final-state_part_in_r²SCAN_eV": -0.2}], "in_r²SCAN": {"bader_charge_without_and_with_the_hole_e": [0.12, -0.46], "correction_for_the_hole's_images_already_included_eV": 0.0}}, {"line": "W 4f7/2", "atom": "W5", "which_is": "surface W bonded to 10 W, and to In of the species", "atoms_like_it_with_itself": 4, "bond_lengths_ang": {"W": "2.66 to 3.25", "species In": [2.82]}, "height_over_the_clean_face's_outermost_heavy_atom_ang": 0.0, "binding_energy_eV": {"r²SCAN": 31.0, "RPBE": 31.02, "PBEsol": 31.04}, "shifts": [{"from": "the substrate's own line", "eV": {"r²SCAN": -0.39, "RPBE": -0.37, "PBEsol": -0.35}, "initial-state_part_in_r²SCAN_eV": -0.22, "final-state_part_in_r²SCAN_eV": -0.17}], "in_r²SCAN": {"bader_charge_without_and_with_the_hole_e": [-0.09, -0.7], "range_of_the_like_atoms'_initial-state_shifts_from_this_one_eV": [-0.02, 0.22], "correction_for_the_hole's_images_already_included_eV": 0.0}}, {"line": "W 4f7/2", "atom": "W6", "which_is": "surface W bonded to 10 W, and to C of the species", "atoms_like_it_with_itself": 2, "bond_lengths_ang": {"W": "2.68 to 3.17", "species C": [2.27]}, "height_over_the_clean_face's_outermost_heavy_atom_ang": 0.0, "binding_energy_eV": {"r²SCAN": 31.19, "RPBE": 31.2, "PBEsol": 31.2}, "shifts": [{"from": "the substrate's own line", "eV": {"r²SCAN": -0.2, "RPBE": -0.2, "PBEsol": -0.19}, "initial-state_part_in_r²SCAN_eV": -0.06, "final-state_part_in_r²SCAN_eV": -0.14}], "in_r²SCAN": {"bader_charge_without_and_with_the_hole_e": [0.2, -0.39], "correction_for_the_hole's_images_already_included_eV": 0.0}}], "agreement_of_the_functionals": {"shifts_whose_sign_they_agree_on": 5, "shifts_whose_sign_they_disagree_on": 0, "other_shifts_within_0.1_eV_of_zero_in_one_or_more": 1, "their_mean_span": "0.08 eV, or 13% of the shifts' mean size"}, "clean_face's_top_atoms'_binding_energies_in_r²SCAN_eV": ["W bonded to 10 W, 0.0 Å deep: 31.16", "W bonded to 14 W, 2.2 Å deep: 31.40"], "structure": {"about": "In Å, with z along the outward normal. The atoms with lines are numbered, and the rest of the species and the slab's nearest atoms follow.", "cell_ang": [[10.951, 0.0, 0.0], [-3.65, 10.325, 0.0], [0.0, 0.0, 22.0]], "atoms": ["In1 0.00 0.00 0.00", "C2 -1.53 -4.77 -0.57", "C3 -0.01 -0.08 2.15", "W4 -1.81 -6.49 -2.24", "W5 -0.94 -1.35 -2.29", "W6 -3.62 -1.33 -2.26", "H 0.91 -0.53 2.50", "H -0.86 -0.67 2.49", "H -0.10 0.94 2.55", "C -4.85 -0.44 -0.57", "H -4.80 0.59 -0.14", "H -4.05 -1.01 -0.04", "H -5.82 -0.85 -0.14", "H -1.60 -5.81 -0.15", "H -0.57 -4.38 -0.13", "H -2.33 -4.20 -0.04", "W -6.39 -1.29 -2.24", "W -4.56 1.28 -2.24", "W 0.01 -3.92 -2.24", "W -2.76 -3.88 -2.27", "W -1.82 -2.62 -4.45", "W -2.74 -0.02 -4.44", "W 0.00 -0.03 -4.44", "W -0.90 -5.19 -4.43", "W -4.57 -2.60 -4.44", "W -2.72 -7.78 -4.44", "W -1.80 1.26 -2.23", "W 0.96 -6.53 -2.29", "W -4.57 -6.47 -2.29", "W 1.84 -1.30 -2.23", "W 0.95 1.31 -2.28", "W 0.01 -7.77 -4.44", "W 0.93 -2.61 -4.44", "W -5.47 -0.02 -4.43", "W -3.64 -5.19 -4.44", "W -3.68 -9.02 -2.28", "W -5.46 -3.91 -2.28"]}, "run_times": ["the ground state of a slab in VASP, in PBEsol and then RPBE and then r²SCAN (77 atoms): 5,191 s on 16 vCPUs (AMD EPYC).", "a core hole of a slab in VASP, in PBEsol and then RPBE and then r²SCAN, 6 runs (77 atoms): 3,719 to 10,778 s each on 16 vCPUs (AMD EPYC, Intel Xeon)."]}